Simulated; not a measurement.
{"material": "amorphous Tm₀.₇Al₀.₃O₁.₂₉N₀.₁₄ on GaN", "family": "amorphous insulators on GaN and silicon carbide", "design": {"channel": "GaN", "host": "Tm", "guest": "Al", "share": 0.3, "nitrogen": 0.1}, "what": "one periodic stack of amorphous Tm₀.₇Al₀.₃O₁.₂₉N₀.₁₄ and GaN(0001), with two interfaces", "formula": "Al14Ga120Tm32H18N128O66", "method": "Quenched from the melt with the learned potential PET-MAD, and partly relaxed in r²SCAN (our DFT code) with the channel's inner planes held. The barriers use this stack's line-up, HSE06 edges for the channel, and dielectric-dependent PBE0 edges for the vibrating glass. The channel is two mirrored halves, whose backs are capped with hydrogen and face each other across a gap.", "check_against_measurements": {"summary": "Barriers for holes were compared with 18 photoemission values from three groups, mostly of simple oxides on GaN. A change of insulator within one group's values was 0.63 eV off, against 1.03 eV for predicting no change, but among the metal oxides alone it was hardly better than predicting no change. Barriers for electrons failed the same check (1.6 eV off, no better than no change), and oxynitrides, the interface's own dipole and the other properties are unchecked.", "properties": {"barrier for holes": {"bar": "missed, with an error in a change of 0.63 eV, where 0.5 was allowed and predicting no change gives 1.03", "least_change_taken_as_resolved": "0.65 eV"}}, "failed": {"barrier for electrons": "an error in a change of 1.63 eV, against a bar of 0.50 and 1.60 for predicting no change"}}, "known_limit": "Against 12 measured cases on GaN and SiC, ten of this method's conduction edges were within about 0.8 eV, as often high as low. MgO's was about 3 eV too low, and that of an oxide of Al and Ti 1.5 eV too high. So a change in the barrier for electrons between insulators was no better than predicting none. Where our DFT code holds a lanthanide's 4f shell in the core, it uses pslibrary's PAW files with an added f projector. That projector was set by agreement with VASP, so a repeat in VASP isn't wholly independent.", "caveats": ["The learned potential treated Tm as Lu. DFT has Tm with its 4f shell in the core, so the edges leave out any 4f levels.", "By our own rule, a cell is partly crystallised if its cations' strongest Bragg peak is over half a perfect crystal's. Glassy ones have 0.15 to 0.4 of it, and some lie between.", "The hybrid's gaps of these glasses can miss those of real films by about 2 eV either way. Silica's is 9.9 eV against a measured 8.9 (Afanas'ev and Stesmans, 2000), and MgO's barriers on GaN are 2.3 eV for holes and 0.1 for electrons, against a measured 1.2 and 2.8 (Supardan and colleagues, 2019)."], "quench_ps": 13.8, "partly_crystallised": false, "strongest_bragg_peak_of_the_cations": 0.245, "barriers_ev": {"electrons": 1.509, "holes": 0.426}, "r2scan_gap_at_one_k_point_ev": 1.983, "largest_force_left_ev_angstrom": 0.064, "structure_from_learned_potential": {"lattice_angstrom": [[9.567, 5.524, 0.0], [-9.567, 5.524, 0.0], [0.0, 0.0, 45.305]], "sites_fractional": [["Ga", 0.9977, 0.5084, 0.6156], ["Ga", 0.1641, 0.8386, 0.6203], ["Ga", 0.006, 0.0086, 0.6163], ["Ga", 0.1697, 0.3393, 0.6187], ["Ga", 0.3307, 0.6659, 0.6179], ["Ga", 0.3383, 0.174, 0.6219], ["Ga", 0.5029, 0.5091, 0.6172], ["Ga", 0.677, 0.8502, 0.6189], ["Ga", 0.5041, 0.0083, 0.6183], ["Ga", 0.6682, 0.3425, 0.6162], ["Ga", 0.83, 0.6736, 0.62], ["Ga", 0.8355, 0.181, 0.6209], ["N", 0.1675, 0.6753, 0.6047], ["N", 0.3334, 0.0044, 0.6063], ["N", 0.1748, 0.1749, 0.605], ["N", 0.3341, 0.5045, 0.6037], ["N", 0.5016, 0.8383, 0.6066], ["N", 0.4998, 0.3387, 0.6047], ["N", 0.6688, 0.6792, 0.6047], ["N", 0.8405, 0.0157, 0.6046], ["N", 0.6683, 0.173, 0.6043], ["N", 0.8315, 0.5096, 0.6036], ["N", 0.9998, 0.8374, 0.6053], ["N", 0.003, 0.3413, 0.6048], ["Ga", 0.1671, 0.6685, 0.5616], ["Ga", 0.3328, 0.0007, 0.5625], ["Ga", 0.1689, 0.1684, 0.5619], ["Ga", 0.3332, 0.5002, 0.5612], ["Ga", 0.5005, 0.8338, 0.5622], ["Ga", 0.499, 0.3332, 0.5617], ["Ga", 0.6675, 0.6684, 0.5618], ["Ga", 0.8341, 0.0023, 0.5617], ["Ga", 0.6675, 0.1671, 0.5615], ["Ga", 0.8327, 0.5015, 0.561], ["Ga", 0.9999, 0.833, 0.5619], ["Ga", 0.0002, 0.3333, 0.5618], ["N", 0.0, 0.5, 0.5479], ["N", 0.1667, 0.8333, 0.5479], ["N", 0.0, 0.0, 0.5479], ["N", 0.1667, 0.3333, 0.5479], ["N", 0.3333, 0.6667, 0.5479], ["N", 0.3333, 0.1667, 0.5479], ["N", 0.5, 0.5, 0.5479], ["N", 0.6667, 0.8333, 0.5479], ["N", 0.5, 0.0, 0.5479], ["N", 0.6667, 0.3333, 0.5479], ["N", 0.8333, 0.6667, 0.5479], ["N", 0.8333, 0.1667, 0.5479], ["Ga", 0.0, 0.5, 0.5047], ["Ga", 0.1667, 0.8333, 0.5047], ["Ga", 0.0, 0.0, 0.5047], ["Ga", 0.1667, 0.3333, 0.5047], ["Ga", 0.3333, 0.6667, 0.5047], ["Ga", 0.3333, 0.1667, 0.5047], ["Ga", 0.5, 0.5, 0.5047], ["Ga", 0.6667, 0.8333, 0.5047], ["Ga", 0.5, 0.0, 0.5047], ["Ga", 0.6667, 0.3333, 0.5047], ["Ga", 0.8333, 0.6667, 0.5047], ["Ga", 0.8333, 0.1667, 0.5047], ["N", 0.1667, 0.6667, 0.4905], ["N", 0.3333, 1.0, 0.4905], ["N", 0.1667, 0.1667, 0.4905], ["N", 0.3333, 0.5, 0.4905], ["N", 0.5, 0.8333, 0.4905], ["N", 0.5, 0.3333, 0.4905], ["N", 0.6667, 0.6667, 0.4905], ["N", 0.8333, 1.0, 0.4905], ["N", 0.6667, 0.1667, 0.4905], ["N", 0.8333, 0.5, 0.4905], ["N", 0.0, 0.8333, 0.4905], ["N", 1.0, 0.3333, 0.4905], ["Ga", 0.1667, 0.6667, 0.4473], ["Ga", 0.3333, 1.0, 0.4473], ["Ga", 0.1667, 0.1667, 0.4473], ["Ga", 0.3333, 0.5, 0.4473], ["Ga", 0.5, 0.8333, 0.4473], ["Ga", 0.5, 0.3333, 0.4473], ["Ga", 0.6667, 0.6667, 0.4473], ["Ga", 0.8333, 1.0, 0.4473], ["Ga", 0.6667, 0.1667, 0.4473], ["Ga", 0.8333, 0.5, 0.4473], ["Ga", 0.0, 0.8333, 0.4473], ["Ga", 1.0, 0.3333, 0.4473], ["N", 0.0, 0.5, 0.4332], ["N", 0.1667, 0.8333, 0.4332], ["N", 0.0, 0.0, 0.4332], ["N", 0.1667, 0.3333, 0.4332], ["N", 0.3333, 0.6667, 0.4332], ["N", 0.3333, 0.1667, 0.4332], ["N", 0.5, 0.5, 0.4332], ["N", 0.6667, 0.8333, 0.4332], ["N", 0.5, 0.0, 0.4332], ["N", 0.6667, 0.3333, 0.4332], ["N", 0.8333, 0.6667, 0.4332], ["N", 0.8333, 0.1667, 0.4332], ["Ga", 0.0, 0.5, 0.39], ["Ga", 0.1667, 0.8333, 0.39], ["Ga", 0.0, 0.0, 0.39], ["Ga", 0.1667, 0.3333, 0.39], ["Ga", 0.3333, 0.6667, 0.39], ["Ga", 0.3333, 0.1667, 0.39], ["Ga", 0.5, 0.5, 0.39], ["Ga", 0.6667, 0.8333, 0.39], ["Ga", 0.5, 0.0, 0.39], ["Ga", 0.6667, 0.3333, 0.39], ["Ga", 0.8333, 0.6667, 0.39], ["Ga", 0.8333, 0.1667, 0.39], ["N", 0.1667, 0.6667, 0.3759], ["N", 0.3333, 1.0, 0.3759], ["N", 0.1667, 0.1667, 0.3759], ["N", 0.3333, 0.5, 0.3759], ["N", 0.5, 0.8333, 0.3759], ["N", 0.5, 0.3333, 0.3759], ["N", 0.6667, 0.6667, 0.3759], ["N", 0.8333, 1.0, 0.3759], ["N", 0.6667, 0.1667, 0.3759], ["N", 0.8333, 0.5, 0.3759], ["N", 0.0, 0.8333, 0.3759], ["N", 1.0, 0.3333, 0.3759], ["H", 0.3333, 1.0, 0.3534], ["H", 0.1667, 0.1667, 0.3534], ["H", 0.3333, 0.5, 0.3534], ["H", 0.5, 0.8333, 0.3534], ["H", 0.6667, 0.6667, 0.3534], ["H", 0.6667, 0.1667, 0.3534], ["H", 0.8333, 0.5, 0.3534], ["H", 0.0, 0.8333, 0.3534], ["H", 1.0, 0.3333, 0.3534], ["Ga", 0.001, 0.495, 0.0001], ["Ga", 0.1654, 0.8279, 0.0002], ["Ga", 0.9961, 0.9975, 0.9989], ["Ga", 0.1674, 0.3319, 0.9991], ["Ga", 0.3332, 0.6661, 0.0025], ["Ga", 0.3295, 0.1637, 0.9992], ["Ga", 0.5025, 0.4976, 0.0035], ["Ga", 0.6641, 0.8273, 0.9999], ["Ga", 0.5021, 0.0003, 0.0003], ["Ga", 0.6719, 0.3332, 0.9988], ["Ga", 0.8294, 0.6639, 0.0], ["Ga", 0.8314, 0.1583, 0.0017], ["N", 0.1648, 0.6628, 0.0148], ["N", 0.3316, 0.997, 0.0137], ["N", 0.1633, 0.1639, 0.0132], ["N", 0.3323, 0.4974, 0.0151], ["N", 0.5015, 0.8334, 0.0144], ["N", 0.5008, 0.3276, 0.0135], ["N", 0.6676, 0.6658, 0.0156], ["N", 0.831, 0.9927, 0.0149], ["N", 0.668, 0.1657, 0.0144], ["N", 0.835, 0.4996, 0.0139], ["N", 0.9992, 0.8319, 0.0129], ["N", 0.9996, 0.3279, 0.0139], ["Ga", 0.166, 0.6663, 0.0578], ["Ga", 0.3332, 0.9998, 0.057], ["Ga", 0.1662, 0.1664, 0.0568], ["Ga", 0.3326, 0.4992, 0.0579], ["Ga", 0.5009, 0.8339, 0.0575], ["Ga", 0.5003, 0.3317, 0.0571], ["Ga", 0.6676, 0.6674, 0.0581], ["Ga", 0.8333, 0.9988, 0.0576], ["Ga", 0.6668, 0.1669, 0.0574], ["Ga", 0.8334, 0.4999, 0.0571], ["Ga", 0.9999, 0.8334, 0.0568], ["Ga", 0.0005, 0.3329, 0.0572], ["N", 0.0, 0.5, 0.0715], ["N", 0.1667, 0.8333, 0.0715], ["N", 0.0, 0.0, 0.0715], ["N", 0.1667, 0.3333, 0.0715], ["N", 0.3333, 0.6667, 0.0715], ["N", 0.3333, 0.1667, 0.0715], ["N", 0.5, 0.5, 0.0715], ["N", 0.6667, 0.8333, 0.0715], ["N", 0.5, 0.0, 0.0715], ["N", 0.6667, 0.3333, 0.0715], ["N", 0.8333, 0.6667, 0.0715], ["N", 0.8333, 0.1667, 0.0715], ["Ga", 0.0, 0.5, 0.1147], ["Ga", 0.1667, 0.8333, 0.1147], ["Ga", 0.0, 0.0, 0.1147], ["Ga", 0.1667, 0.3333, 0.1147], ["Ga", 0.3333, 0.6667, 0.1147], ["Ga", 0.3333, 0.1667, 0.1147], ["Ga", 0.5, 0.5, 0.1147], ["Ga", 0.6667, 0.8333, 0.1147], ["Ga", 0.5, 0.0, 0.1147], ["Ga", 0.6667, 0.3333, 0.1147], ["Ga", 0.8333, 0.6667, 0.1147], ["Ga", 0.8333, 0.1667, 0.1147], ["N", 0.1667, 0.6667, 0.1288], ["N", 0.3333, 1.0, 0.1288], ["N", 0.1667, 0.1667, 0.1288], ["N", 0.3333, 0.5, 0.1288], ["N", 0.5, 0.8333, 0.1288], ["N", 0.5, 0.3333, 0.1288], ["N", 0.6667, 0.6667, 0.1288], ["N", 0.8333, 1.0, 0.1288], ["N", 0.6667, 0.1667, 0.1288], ["N", 0.8333, 0.5, 0.1288], ["N", 0.0, 0.8333, 0.1288], ["N", 1.0, 0.3333, 0.1288], ["Ga", 0.1667, 0.6667, 0.172], ["Ga", 0.3333, 1.0, 0.172], ["Ga", 0.1667, 0.1667, 0.172], ["Ga", 0.3333, 0.5, 0.172], ["Ga", 0.5, 0.8333, 0.172], ["Ga", 0.5, 0.3333, 0.172], ["Ga", 0.6667, 0.6667, 0.172], ["Ga", 0.8333, 1.0, 0.172], ["Ga", 0.6667, 0.1667, 0.172], ["Ga", 0.8333, 0.5, 0.172], ["Ga", 0.0, 0.8333, 0.172], ["Ga", 1.0, 0.3333, 0.172], ["N", 0.0, 0.5, 0.1861], ["N", 0.1667, 0.8333, 0.1861], ["N", 0.0, 0.0, 0.1861], ["N", 0.1667, 0.3333, 0.1861], ["N", 0.3333, 0.6667, 0.1861], ["N", 0.3333, 0.1667, 0.1861], ["N", 0.5, 0.5, 0.1861], ["N", 0.6667, 0.8333, 0.1861], ["N", 0.5, 0.0, 0.1861], ["N", 0.6667, 0.3333, 0.1861], ["N", 0.8333, 0.6667, 0.1861], ["N", 0.8333, 0.1667, 0.1861], ["Ga", 0.0, 0.5, 0.2293], ["Ga", 0.1667, 0.8333, 0.2293], ["Ga", 0.0, 0.0, 0.2293], ["Ga", 0.1667, 0.3333, 0.2293], ["Ga", 0.3333, 0.6667, 0.2293], ["Ga", 0.3333, 0.1667, 0.2293], ["Ga", 0.5, 0.5, 0.2293], ["Ga", 0.6667, 0.8333, 0.2293], ["Ga", 0.5, 0.0, 0.2293], ["Ga", 0.6667, 0.3333, 0.2293], ["Ga", 0.8333, 0.6667, 0.2293], ["Ga", 0.8333, 0.1667, 0.2293], ["N", 0.1667, 0.6667, 0.2434], ["N", 0.3333, 1.0, 0.2434], ["N", 0.1667, 0.1667, 0.2434], ["N", 0.3333, 0.5, 0.2434], ["N", 0.5, 0.8333, 0.2434], ["N", 0.5, 0.3333, 0.2434], ["N", 0.6667, 0.6667, 0.2434], ["N", 0.8333, 1.0, 0.2434], ["N", 0.6667, 0.1667, 0.2434], ["N", 0.8333, 0.5, 0.2434], ["N", 0.0, 0.8333, 0.2434], ["N", 1.0, 0.3333, 0.2434], ["H", 0.3333, 1.0, 0.266], ["H", 0.1667, 0.1667, 0.266], ["H", 0.3333, 0.5, 0.266], ["H", 0.5, 0.8333, 0.266], ["H", 0.6667, 0.6667, 0.266], ["H", 0.6667, 0.1667, 0.266], ["H", 0.8333, 0.5, 0.266], ["H", 0.0, 0.8333, 0.266], ["H", 1.0, 0.3333, 0.266], ["Tm", 0.9799, 0.7557, 0.8631], ["Al", 0.3546, 0.5213, 0.9497], ["O", 0.453, 0.3416, 0.7662], ["O", 0.5053, 0.521, 0.6573], ["N", 0.8828, 0.0519, 0.7119], ["O", 0.3591, 0.9324, 0.7237], ["Tm", 0.7857, 0.4557, 0.8032], ["O", 0.8095, 0.6517, 0.9589], ["O", 0.7973, 0.1232, 0.8492], ["O", 0.6917, 0.5505, 0.8936], ["O", 0.1552, 0.8399, 0.6629], ["N", 0.3961, 0.5226, 0.911], ["Tm", 0.3148, 0.0922, 0.8703], ["Tm", 0.3506, 0.8353, 0.9357], ["Tm", 0.9353, 0.0517, 0.8702], ["N", 0.4268, 0.2702, 0.836], ["O", 0.134, 0.0936, 0.8955], ["O", 0.0261, 0.7897, 0.907], ["Al", 0.8832, 0.051, 0.6715], ["Al", 0.69, 0.3818, 0.8911], ["O", 0.3393, 0.6641, 0.9614], ["Tm", 0.3446, 0.8301, 0.6805], ["N", 0.6409, 0.2258, 0.7968], ["Tm", 0.6681, 0.0381, 0.8003], ["O", 0.5086, 0.023, 0.6608], ["O", 0.6101, 0.2017, 0.7077], ["Tm", 0.6042, 0.9849, 0.8746], ["Tm", 0.8925, 0.3275, 0.8663], ["Al", 0.8229, 0.3479, 0.6757], ["N", 0.358, 0.1783, 0.6649], ["Tm", 0.6698, 0.0432, 0.7024], ["O", 0.8376, 0.7512, 0.7754], ["Al", 0.0301, 0.0847, 0.7949], ["O", 0.5824, 0.7349, 0.7714], ["O", 0.9538, 0.5897, 0.8355], ["O", 0.7567, 0.7161, 0.7194], ["O", 0.2584, 0.3622, 0.8684], ["O", 0.1061, 0.9802, 0.7868], ["O", 0.6827, 0.2015, 0.9013], ["Tm", 0.3515, 0.363, 0.6843], ["O", 0.9967, 0.4809, 0.9595], ["N", 0.3128, 0.4337, 0.8032], ["O", 0.2492, 0.6949, 0.8275], ["O", 0.4417, 0.8923, 0.7886], ["Al", 0.1895, 0.8146, 0.7343], ["O", 0.0178, 0.0283, 0.6574], ["O", 0.8679, 0.8516, 0.8503], ["O", 0.1993, 0.1998, 0.714], ["O", 0.1994, 0.362, 0.9583], ["O", 0.8754, 0.4612, 0.902], ["Al", 0.8166, 0.9805, 0.9435], ["Al", 0.4491, 0.3833, 0.8052], ["O", 0.9777, 0.9946, 0.9568], ["Tm", 0.9566, 0.6243, 0.9364], ["O", 0.0579, 0.8561, 0.724], ["O", 0.6296, 0.5353, 0.8063], ["Al", 0.0799, 0.5544, 0.821], ["Tm", 0.2623, 0.8851, 0.8083], ["Tm", 0.1221, 0.4845, 0.6819], ["O", 0.4239, 0.8072, 0.8947], ["O", 0.7407, 0.452, 0.7559], ["Tm", 0.7838, 0.8966, 0.7484], ["Tm", 0.2859, 0.4023, 0.7554], ["O", 0.711, 0.3544, 0.8518], ["Tm", 0.6473, 0.6466, 0.9316], ["O", 0.6709, 0.3307, 0.6575], ["Tm", 0.4507, 0.8069, 0.7476], ["N", 0.8406, 0.1941, 0.6637], ["Al", 0.0132, 0.8244, 0.7675], ["Al", 0.5217, 0.1848, 0.6739], ["O", 0.6012, 0.8675, 0.8304], ["Tm", 0.5767, 0.247, 0.7536], ["Tm", 0.9454, 0.6641, 0.691], ["O", 0.8256, 0.1272, 0.961], ["O", 0.1552, 0.8059, 0.9587], ["Tm", 0.1405, 0.9736, 0.9338], ["O", 0.9671, 0.5034, 0.6561], ["O", 0.6868, 0.323, 0.9581], ["O", 0.6783, 0.8263, 0.9588], ["O", 0.7218, 0.8953, 0.6595], ["O", 0.8144, 0.6775, 0.6603], ["O", 0.1596, 0.6752, 0.7094], ["O", 0.3308, 0.9981, 0.9114], ["Tm", 0.4116, 0.6732, 0.807], ["O", 0.9767, 0.4467, 0.7918], ["O", 0.2986, 0.6479, 0.6583], ["Tm", 0.1858, 0.2945, 0.9124], ["O", 0.4774, 0.0483, 0.8481], ["O", 0.3141, 0.1518, 0.9584], ["O", 0.9884, 0.2656, 0.9004], ["O", 0.7786, 0.9606, 0.9052], ["O", 0.481, 0.6196, 0.8481], ["O", 0.2822, 0.5996, 0.7605], ["Tm", 0.4846, 0.4487, 0.871], ["Tm", 0.1584, 0.0233, 0.6877], ["N", 0.1211, 0.7424, 0.7704], ["O", 0.6574, 0.0045, 0.7493], ["Tm", 0.6271, 0.6957, 0.6842], ["O", 0.5222, 0.8182, 0.7022], ["O", 0.5019, 0.517, 0.9635], ["O", 0.9051, 0.4534, 0.7074], ["O", 0.1707, 0.9103, 0.847], ["O", 0.0688, 0.1636, 0.8295], ["O", 0.4595, 0.5092, 0.7197], ["Tm", 0.0569, 0.5197, 0.7501], ["Al", 0.0434, 0.1947, 0.7271], ["O", 0.0757, 0.2038, 0.7653], ["Tm", 0.6364, 0.57, 0.7543], ["Tm", 0.8514, 0.2957, 0.9354], ["Tm", 0.496, 0.175, 0.936], ["O", 0.8416, 0.9861, 0.7922], ["O", 0.4974, 0.2864, 0.8966], ["Tm", 0.7212, 0.7709, 0.8167], ["Tm", 0.3275, 0.6086, 0.8756], ["Al", 0.1878, 0.3425, 0.833], ["O", 0.0961, 0.4353, 0.8447], ["Al", 0.5598, 0.2181, 0.8327], ["O", 0.1091, 0.3803, 0.7232], ["O", 0.4983, 0.0029, 0.9594], ["O", 0.1832, 0.3541, 0.6595]]}, "structure_after_r2scan": {"lattice_angstrom": [[9.567, 5.524, 0.0], [-9.567, 5.524, 0.0], [0.0, 0.0, 45.305]], "sites_fractional": [["Ga", 0.9965, 0.5064, 0.6165], ["Ga", 0.1644, 0.8369, 0.621], ["Ga", 0.0067, 0.0068, 0.6162], ["Ga", 0.1698, 0.3371, 0.6189], ["Ga", 0.3293, 0.6627, 0.6181], ["Ga", 0.339, 0.1718, 0.6223], ["Ga", 0.503, 0.5077, 0.6171], ["Ga", 0.6776, 0.8483, 0.6196], ["Ga", 0.5039, 0.0055, 0.6184], ["Ga", 0.6687, 0.3411, 0.6164], ["Ga", 0.8308, 0.6716, 0.6205], ["Ga", 0.8363, 0.1798, 0.6215], ["N", 0.1664, 0.6732, 0.6049], ["N", 0.3338, 0.0024, 0.6062], ["N", 0.1756, 0.1733, 0.6049], ["N", 0.334, 0.5023, 0.6036], ["N", 0.5017, 0.8357, 0.6068], ["N", 0.5003, 0.3375, 0.6047], ["N", 0.6699, 0.6781, 0.6049], ["N", 0.8406, 0.0139, 0.6048], ["N", 0.6686, 0.1713, 0.6045], ["N", 0.8313, 0.5081, 0.6036], ["N", 0.0003, 0.8356, 0.6053], ["N", 0.0034, 0.3404, 0.605], ["Ga", 0.1667, 0.6682, 0.5619], ["Ga", 0.3327, 0.0004, 0.5627], ["Ga", 0.1692, 0.1684, 0.5621], ["Ga", 0.333, 0.4999, 0.5614], ["Ga", 0.5005, 0.8335, 0.5625], ["Ga", 0.499, 0.333, 0.5619], ["Ga", 0.6678, 0.6686, 0.5621], ["Ga", 0.8341, 0.0023, 0.562], ["Ga", 0.6676, 0.167, 0.5618], ["Ga", 0.8328, 0.5014, 0.5612], ["Ga", 1.0, 0.8326, 0.5622], ["Ga", 0.0002, 0.3334, 0.5621], ["N", 0.0, 0.5, 0.5479], ["N", 0.1667, 0.8333, 0.5479], ["N", 0.0, 0.0, 0.5479], ["N", 0.1667, 0.3333, 0.5479], ["N", 0.3333, 0.6667, 0.5479], ["N", 0.3333, 0.1667, 0.5479], ["N", 0.5, 0.5, 0.5479], ["N", 0.6667, 0.8333, 0.5479], ["N", 0.5, 0.0, 0.5479], ["N", 0.6667, 0.3333, 0.5479], ["N", 0.8333, 0.6667, 0.5479], ["N", 0.8333, 0.1667, 0.5479], ["Ga", 0.0, 0.5, 0.5047], ["Ga", 0.1667, 0.8333, 0.5047], ["Ga", 0.0, 0.0, 0.5047], ["Ga", 0.1667, 0.3333, 0.5047], ["Ga", 0.3333, 0.6667, 0.5047], ["Ga", 0.3333, 0.1667, 0.5047], ["Ga", 0.5, 0.5, 0.5047], ["Ga", 0.6667, 0.8333, 0.5047], ["Ga", 0.5, 0.0, 0.5047], ["Ga", 0.6667, 0.3333, 0.5047], ["Ga", 0.8333, 0.6667, 0.5047], ["Ga", 0.8333, 0.1667, 0.5047], ["N", 0.1667, 0.6667, 0.4905], ["N", 0.3333, 1.0, 0.4905], ["N", 0.1667, 0.1667, 0.4905], ["N", 0.3333, 0.5, 0.4905], ["N", 0.5, 0.8333, 0.4905], ["N", 0.5, 0.3333, 0.4905], ["N", 0.6667, 0.6667, 0.4905], ["N", 0.8333, 1.0, 0.4905], ["N", 0.6667, 0.1667, 0.4905], ["N", 0.8333, 0.5, 0.4905], ["N", 0.0, 0.8333, 0.4905], ["N", 1.0, 0.3333, 0.4905], ["Ga", 0.1667, 0.6667, 0.4473], ["Ga", 0.3333, 1.0, 0.4473], ["Ga", 0.1667, 0.1667, 0.4473], ["Ga", 0.3333, 0.5, 0.4473], ["Ga", 0.5, 0.8333, 0.4473], ["Ga", 0.5, 0.3333, 0.4473], ["Ga", 0.6667, 0.6667, 0.4473], ["Ga", 0.8333, 1.0, 0.4473], ["Ga", 0.6667, 0.1667, 0.4473], ["Ga", 0.8333, 0.5, 0.4473], ["Ga", 0.0, 0.8333, 0.4473], ["Ga", 1.0, 0.3333, 0.4473], ["N", 0.0, 0.5, 0.4332], ["N", 0.1667, 0.8333, 0.4332], ["N", 0.0, 0.0, 0.4332], ["N", 0.1667, 0.3333, 0.4332], ["N", 0.3333, 0.6667, 0.4332], ["N", 0.3333, 0.1667, 0.4332], ["N", 0.5, 0.5, 0.4332], ["N", 0.6667, 0.8333, 0.4332], ["N", 0.5, 0.0, 0.4332], ["N", 0.6667, 0.3333, 0.4332], ["N", 0.8333, 0.6667, 0.4332], ["N", 0.8333, 0.1667, 0.4332], ["Ga", 0.0, 0.5, 0.39], ["Ga", 0.1667, 0.8333, 0.39], ["Ga", 0.0, 0.0, 0.39], ["Ga", 0.1667, 0.3333, 0.39], ["Ga", 0.3333, 0.6667, 0.39], ["Ga", 0.3333, 0.1667, 0.39], ["Ga", 0.5, 0.5, 0.39], ["Ga", 0.6667, 0.8333, 0.39], ["Ga", 0.5, 0.0, 0.39], ["Ga", 0.6667, 0.3333, 0.39], ["Ga", 0.8333, 0.6667, 0.39], ["Ga", 0.8333, 0.1667, 0.39], ["N", 0.1667, 0.6667, 0.3759], ["N", 0.3333, 1.0, 0.3759], ["N", 0.1667, 0.1667, 0.3759], ["N", 0.3333, 0.5, 0.3759], ["N", 0.5, 0.8333, 0.3759], ["N", 0.5, 0.3333, 0.3759], ["N", 0.6667, 0.6667, 0.3759], ["N", 0.8333, 1.0, 0.3759], ["N", 0.6667, 0.1667, 0.3759], ["N", 0.8333, 0.5, 0.3759], ["N", 0.0, 0.8333, 0.3759], ["N", 1.0, 0.3333, 0.3759], ["H", 0.3333, 1.0, 0.3534], ["H", 0.1667, 0.1667, 0.3534], ["H", 0.3333, 0.5, 0.3534], ["H", 0.5, 0.8333, 0.3534], ["H", 0.6667, 0.6667, 0.3534], ["H", 0.6667, 0.1667, 0.3534], ["H", 0.8333, 0.5, 0.3534], ["H", 0.0, 0.8333, 0.3534], ["H", 1.0, 0.3333, 0.3534], ["Ga", 0.9997, 0.4925, 0.0], ["Ga", 0.163, 0.8241, 0.0003], ["Ga", 0.9942, 0.9947, 0.9992], ["Ga", 0.1655, 0.3292, 0.9991], ["Ga", 0.3315, 0.6626, 0.0027], ["Ga", 0.3276, 0.1606, 0.999], ["Ga", 0.5005, 0.4948, 0.0038], ["Ga", 0.6619, 0.8242, 0.0002], ["Ga", 0.4991, 0.9958, 0.0004], ["Ga", 0.6712, 0.3308, 0.9985], ["Ga", 0.8266, 0.662, 0.0003], ["Ga", 0.829, 0.1547, 0.0018], ["N", 0.1634, 0.6598, 0.015], ["N", 0.3295, 0.994, 0.0139], ["N", 0.1619, 0.1615, 0.0134], ["N", 0.3301, 0.494, 0.0155], ["N", 0.4996, 0.8301, 0.0147], ["N", 0.4997, 0.3247, 0.0135], ["N", 0.6652, 0.6632, 0.016], ["N", 0.8293, 0.9898, 0.0152], ["N", 0.6657, 0.1624, 0.0143], ["N", 0.8339, 0.4977, 0.0139], ["N", 0.9975, 0.8294, 0.0133], ["N", 0.9976, 0.3248, 0.0139], ["Ga", 0.1658, 0.6659, 0.0577], ["Ga", 0.3328, 0.9994, 0.0569], ["Ga", 0.166, 0.1662, 0.0567], ["Ga", 0.3323, 0.4989, 0.0579], ["Ga", 0.5007, 0.8337, 0.0575], ["Ga", 0.5002, 0.3312, 0.0569], ["Ga", 0.6673, 0.6672, 0.0582], ["Ga", 0.8331, 0.9985, 0.0576], ["Ga", 0.6664, 0.1665, 0.0572], ["Ga", 0.8332, 0.4997, 0.0569], ["Ga", 0.9996, 0.8331, 0.0567], ["Ga", 0.0003, 0.3326, 0.0571], ["N", 0.0, 0.5, 0.0715], ["N", 0.1667, 0.8333, 0.0715], ["N", 0.0, 0.0, 0.0715], ["N", 0.1667, 0.3333, 0.0715], ["N", 0.3333, 0.6667, 0.0715], ["N", 0.3333, 0.1667, 0.0715], ["N", 0.5, 0.5, 0.0715], ["N", 0.6667, 0.8333, 0.0715], ["N", 0.5, 0.0, 0.0715], ["N", 0.6667, 0.3333, 0.0715], ["N", 0.8333, 0.6667, 0.0715], ["N", 0.8333, 0.1667, 0.0715], ["Ga", 0.0, 0.5, 0.1147], ["Ga", 0.1667, 0.8333, 0.1147], ["Ga", 0.0, 0.0, 0.1147], ["Ga", 0.1667, 0.3333, 0.1147], ["Ga", 0.3333, 0.6667, 0.1147], ["Ga", 0.3333, 0.1667, 0.1147], ["Ga", 0.5, 0.5, 0.1147], ["Ga", 0.6667, 0.8333, 0.1147], ["Ga", 0.5, 0.0, 0.1147], ["Ga", 0.6667, 0.3333, 0.1147], ["Ga", 0.8333, 0.6667, 0.1147], ["Ga", 0.8333, 0.1667, 0.1147], ["N", 0.1667, 0.6667, 0.1288], ["N", 0.3333, 1.0, 0.1288], ["N", 0.1667, 0.1667, 0.1288], ["N", 0.3333, 0.5, 0.1288], ["N", 0.5, 0.8333, 0.1288], ["N", 0.5, 0.3333, 0.1288], ["N", 0.6667, 0.6667, 0.1288], ["N", 0.8333, 1.0, 0.1288], ["N", 0.6667, 0.1667, 0.1288], ["N", 0.8333, 0.5, 0.1288], ["N", 0.0, 0.8333, 0.1288], ["N", 1.0, 0.3333, 0.1288], ["Ga", 0.1667, 0.6667, 0.172], ["Ga", 0.3333, 1.0, 0.172], ["Ga", 0.1667, 0.1667, 0.172], ["Ga", 0.3333, 0.5, 0.172], ["Ga", 0.5, 0.8333, 0.172], ["Ga", 0.5, 0.3333, 0.172], ["Ga", 0.6667, 0.6667, 0.172], ["Ga", 0.8333, 1.0, 0.172], ["Ga", 0.6667, 0.1667, 0.172], ["Ga", 0.8333, 0.5, 0.172], ["Ga", 0.0, 0.8333, 0.172], ["Ga", 1.0, 0.3333, 0.172], ["N", 0.0, 0.5, 0.1861], ["N", 0.1667, 0.8333, 0.1861], ["N", 0.0, 0.0, 0.1861], ["N", 0.1667, 0.3333, 0.1861], ["N", 0.3333, 0.6667, 0.1861], ["N", 0.3333, 0.1667, 0.1861], ["N", 0.5, 0.5, 0.1861], ["N", 0.6667, 0.8333, 0.1861], ["N", 0.5, 0.0, 0.1861], ["N", 0.6667, 0.3333, 0.1861], ["N", 0.8333, 0.6667, 0.1861], ["N", 0.8333, 0.1667, 0.1861], ["Ga", 0.0, 0.5, 0.2293], ["Ga", 0.1667, 0.8333, 0.2293], ["Ga", 0.0, 0.0, 0.2293], ["Ga", 0.1667, 0.3333, 0.2293], ["Ga", 0.3333, 0.6667, 0.2293], ["Ga", 0.3333, 0.1667, 0.2293], ["Ga", 0.5, 0.5, 0.2293], ["Ga", 0.6667, 0.8333, 0.2293], ["Ga", 0.5, 0.0, 0.2293], ["Ga", 0.6667, 0.3333, 0.2293], ["Ga", 0.8333, 0.6667, 0.2293], ["Ga", 0.8333, 0.1667, 0.2293], ["N", 0.1667, 0.6667, 0.2434], ["N", 0.3333, 1.0, 0.2434], ["N", 0.1667, 0.1667, 0.2434], ["N", 0.3333, 0.5, 0.2434], ["N", 0.5, 0.8333, 0.2434], ["N", 0.5, 0.3333, 0.2434], ["N", 0.6667, 0.6667, 0.2434], ["N", 0.8333, 1.0, 0.2434], ["N", 0.6667, 0.1667, 0.2434], ["N", 0.8333, 0.5, 0.2434], ["N", 0.0, 0.8333, 0.2434], ["N", 1.0, 0.3333, 0.2434], ["H", 0.3333, 1.0, 0.266], ["H", 0.1667, 0.1667, 0.266], ["H", 0.3333, 0.5, 0.266], ["H", 0.5, 0.8333, 0.266], ["H", 0.6667, 0.6667, 0.266], ["H", 0.6667, 0.1667, 0.266], ["H", 0.8333, 0.5, 0.266], ["H", 0.0, 0.8333, 0.266], ["H", 1.0, 0.3333, 0.266], ["Tm", 0.981, 0.7392, 0.8639], ["Al", 0.3511, 0.5158, 0.9498], ["O", 0.4619, 0.3342, 0.7656], ["O", 0.504, 0.5188, 0.657], ["N", 0.8908, 0.0433, 0.7115], ["O", 0.3651, 0.9263, 0.7241], ["Tm", 0.7907, 0.4455, 0.8044], ["O", 0.8005, 0.6484, 0.9599], ["O", 0.8001, 0.1185, 0.8499], ["O", 0.694, 0.5372, 0.8961], ["O", 0.1579, 0.8388, 0.6631], ["N", 0.3985, 0.5185, 0.9115], ["Tm", 0.3104, 0.0834, 0.8701], ["Tm", 0.3414, 0.8234, 0.935], ["Tm", 0.9355, 0.0428, 0.8701], ["N", 0.4255, 0.2549, 0.835], ["O", 0.1287, 0.0815, 0.8955], ["O", 0.0262, 0.7765, 0.9076], ["Al", 0.888, 0.0491, 0.6714], ["Al", 0.6884, 0.366, 0.8916], ["O", 0.3347, 0.6571, 0.962], ["Tm", 0.3424, 0.8217, 0.6807], ["N", 0.6453, 0.216, 0.7973], ["Tm", 0.6745, 0.0291, 0.8005], ["O", 0.5081, 0.0166, 0.6607], ["O", 0.6225, 0.1996, 0.7062], ["Tm", 0.6044, 0.976, 0.8746], ["Tm", 0.9016, 0.3285, 0.865], ["Al", 0.8156, 0.3388, 0.6771], ["N", 0.3594, 0.1742, 0.6652], ["Tm", 0.6708, 0.0307, 0.7019], ["O", 0.8446, 0.7406, 0.7765], ["Al", 0.036, 0.0783, 0.7953], ["O", 0.5905, 0.7261, 0.7712], ["O", 0.9591, 0.5641, 0.8387], ["O", 0.7691, 0.7017, 0.719], ["O", 0.2686, 0.35, 0.8687], ["O", 0.1125, 0.9743, 0.7878], ["O", 0.6784, 0.1917, 0.9027], ["Tm", 0.3517, 0.3594, 0.6843], ["O", 0.9922, 0.4743, 0.9598], ["N", 0.3199, 0.4234, 0.8033], ["O", 0.2563, 0.6885, 0.8276], ["O", 0.4499, 0.8813, 0.7888], ["Al", 0.1952, 0.8101, 0.7351], ["O", 0.0207, 0.0255, 0.657], ["O", 0.8702, 0.8392, 0.8516], ["O", 0.2059, 0.1963, 0.7151], ["O", 0.1964, 0.3565, 0.9585], ["O", 0.8768, 0.4502, 0.9017], ["Al", 0.8134, 0.9729, 0.9439], ["Al", 0.4537, 0.3707, 0.8046], ["O", 0.9743, 0.9876, 0.9575], ["Tm", 0.9386, 0.609, 0.9367], ["O", 0.0635, 0.8523, 0.7252], ["O", 0.6338, 0.524, 0.8073], ["Al", 0.0903, 0.5453, 0.8212], ["Tm", 0.2758, 0.8817, 0.8097], ["Tm", 0.114, 0.4747, 0.6817], ["O", 0.4232, 0.7975, 0.8944], ["O", 0.7495, 0.4426, 0.7572], ["Tm", 0.7944, 0.8899, 0.749], ["Tm", 0.2906, 0.3932, 0.7553], ["O", 0.7071, 0.3426, 0.8523], ["Tm", 0.6376, 0.64, 0.9309], ["O", 0.6691, 0.3265, 0.6574], ["Tm", 0.4544, 0.7938, 0.7473], ["N", 0.8442, 0.1914, 0.6643], ["Al", 0.0212, 0.8172, 0.7692], ["Al", 0.5227, 0.1783, 0.6736], ["O", 0.6085, 0.8609, 0.8311], ["Tm", 0.5849, 0.2379, 0.7535], ["Tm", 0.9362, 0.6573, 0.6938], ["O", 0.8224, 0.1195, 0.9615], ["O", 0.147, 0.7957, 0.9594], ["Tm", 0.1353, 0.9628, 0.9339], ["O", 0.9604, 0.4963, 0.6566], ["O", 0.6876, 0.318, 0.9581], ["O", 0.6742, 0.821, 0.9593], ["O", 0.7239, 0.8921, 0.6602], ["O", 0.8147, 0.673, 0.6607], ["O", 0.1603, 0.6697, 0.71], ["O", 0.3265, 0.9902, 0.9118], ["Tm", 0.4188, 0.666, 0.8069], ["O", 0.9847, 0.4398, 0.7924], ["O", 0.2916, 0.639, 0.658], ["Tm", 0.1898, 0.2862, 0.9125], ["O", 0.4759, 0.0352, 0.8477], ["O", 0.3099, 0.1433, 0.9585], ["O", 0.992, 0.2598, 0.9], ["O", 0.7775, 0.9538, 0.9056], ["O", 0.4881, 0.6131, 0.8483], ["O", 0.2864, 0.5892, 0.7609], ["Tm", 0.4936, 0.4399, 0.8693], ["Tm", 0.1569, 0.017, 0.6884], ["N", 0.129, 0.7359, 0.7713], ["O", 0.6646, 0.9941, 0.749], ["Tm", 0.6307, 0.687, 0.685], ["O", 0.522, 0.8067, 0.7016], ["O", 0.4977, 0.5124, 0.9642], ["O", 0.9058, 0.4462, 0.7081], ["O", 0.1717, 0.894, 0.8478], ["O", 0.0729, 0.1547, 0.8302], ["O", 0.4708, 0.5062, 0.7195], ["Tm", 0.0593, 0.5121, 0.7503], ["Al", 0.0474, 0.1886, 0.7273], ["O", 0.0774, 0.1959, 0.7656], ["Tm", 0.6438, 0.5609, 0.7546], ["Tm", 0.8555, 0.2871, 0.9346], ["Tm", 0.4945, 0.1657, 0.936], ["O", 0.8479, 0.9761, 0.793], ["O", 0.494, 0.2752, 0.8966], ["Tm", 0.7254, 0.7606, 0.8176], ["Tm", 0.3287, 0.5982, 0.8748], ["Al", 0.1978, 0.3321, 0.8333], ["O", 0.1112, 0.4293, 0.8451], ["Al", 0.5593, 0.2053, 0.8325], ["O", 0.1119, 0.3733, 0.723], ["O", 0.4891, 0.9898, 0.9598], ["O", 0.1812, 0.3464, 0.6595]]}, "definitions": "The barrier for holes is the channel's valence edge less the insulator's, and that for electrons is the insulator's conduction edge less the channel's. By our own rule, the glass's valence edge passes over one filled level for every 20 anions, which in oxides usually puts it 0.2 to 0.7 eV under the highest, and with nitrogen can put it further. Its conduction edge passes over up to as many empty levels that are spread over fewer than ten atoms.", "run_times": ["r²SCAN and HSE06 on the channel's crystal in our DFT code (4 atoms): 11 s on 16 vCPUs (Intel Xeon).", "melt, quench and vibrations of the glass with PET-MAD, 6 runs (107 atoms): 1,697 to 2,006 s each on 4 vCPUs (AMD EPYC).", "r²SCAN relaxation of the glass in our DFT code, 6 runs (107 atoms): 151 to 962 s each on 16 vCPUs (AMD EPYC, Intel Xeon).", "levels of the glass in our DFT code, once with HSE06 and twice with dielectric-dependent PBE0, 6 runs (107 atoms): 214 to 385 s each on 16 vCPUs (AMD EPYC).", "melt and quench of the insulator on the channel with PET-MAD, 10 runs (288 atoms): 825 to 2,840 s each on 16 vCPUs (AMD EPYC, Intel Xeon).", "r²SCAN relaxation of the stack in our DFT code, 10 runs (378 atoms): 427 to 749 s each on 16 vCPUs (AMD EPYC, Intel Xeon)."]}